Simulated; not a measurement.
{"formula": "ReTe2Cl4", "space_group": "I-4", "property": "orbital make-up of the electronic states", "method": {"name": "r²SCAN+rVV10, with Löwdin's projections of the states", "program": "our DFT code", "known_error": "In our tests on 61 crystals, our DFT code and VASP agreed within 0.05 eV on a centre and 1 point on a share nine times in ten, but another choice of orbitals often changes a share by 10 to 60% of itself, and typically moves a centre by 0.1 eV, or by 0.3 for an early metal's d and 0.7 for a metal's p."}, "notes": ["Our DFT code projects the states on free atoms' orbitals, made orthogonal by Löwdin's method, and our own script averages over energy, so counts and shares are approximate.", "A shell's centre is the mean energy of the middle 80% of its filled states, over all its element's atoms, and its marks are the means around their 10% and 90% points. Its count includes its share of the bonds, so a formally empty shell has one too.", "Energies are from the valence-band top, and states are counted down to −12 eV, or −17 for Te 5s, Te 5p and Cl 3p. A shell may have gaps between its marks, so its centre is a mean and needn't be a level. Weight in a distant band can pull a mark far out, and the centre too.", "The shares of the highest filled and the lowest empty state are means over any states that are degenerate with them. Those within 0.3 eV can differ, since a flatter band nearby can outweigh that state.", "The rest of the states lies in shells that aren't named, such as most elements' outer s, or in no orbital, as between the atoms. Most metals' empty p shells aren't projected on, so their neighbours' counts and shares take in part of that weight.", "These states are calculated without spin–orbit coupling, which would split Re 5d and Te 5p.", "The remaining notes are on the crystal's structure and ground state.", "In a crystal of molecules, the gap in r²SCAN+rVV10 was typically 35 to 45% narrower than by G₀W₀ in our tests.", "With spin–orbit coupling a gap in r²SCAN+rVV10 is usually too narrow, so it needn't be nearer the real one than the gap without."], "caution": "The crystal's structure or ground state is in some doubt; see the notes after the results.", "values": {"filled_shells": {"Re 5d": {"electrons_per_atom": 5.9, "centre_eV": -2.4, "lower_mark_eV": -5.7, "upper_mark_eV": -0.2}, "Te 5s": {"electrons_per_atom": 1.9, "centre_eV": -10.57, "lower_mark_eV": -13.9, "upper_mark_eV": -3.9}, "Te 5p": {"electrons_per_atom": 3.4, "centre_eV": -3.24, "lower_mark_eV": null, "upper_mark_eV": -0.6}, "Cl 3p": {"electrons_per_atom": 5.4, "centre_eV": -2.58, "lower_mark_eV": -4.9, "upper_mark_eV": -1.0}}, "shares_within_0.3_eV_of_the_valence_band_top_percent": {"Re 5d": 57, "Cl 3p": 23, "Te 5p": 17, "Te 5s": 1, "the rest": 2}, "shares_within_0.3_eV_of_the_conduction_band_bottom_percent": {"Re 5d": 43, "Te 5p": 37, "Cl 3p": 15, "Te 5s": 1, "the rest": 4}, "shares_of_the_highest_filled_state_percent": {"Re 5d": 66, "Cl 3p": 19, "Te 5p": 12, "Te 5s": 1, "the rest": 2}, "shares_of_the_lowest_empty_state_percent": {"Re 5d": 52, "Te 5p": 28, "Cl 3p": 14, "Te 5s": 1, "the rest": 5}}, "structure": {"cell": {"a": 10.806, "c": 13.603}, "sites": [["Re", "8g", 0.0434, 0.1204, 0.0753], ["Te", "8g", 0.0692, 0.1897, 0.8932], ["Te", "8g", 0.2257, 0.2787, 0.133], ["Cl", "8g", 0.0215, 0.6588, 0.0966], ["Cl", "8g", 0.0681, 0.1428, 0.2577], ["Cl", "8g", 0.0913, 0.3435, 0.6607], ["Cl", "8g", 0.1237, 0.8046, 0.5093]], "relaxed_in": "r²SCAN+rVV10", "starting_structure": "a calculated one from the Materials Project"}, "ground_state": {"method": "r²SCAN+rVV10", "program": "our DFT code", "energy_above_hull_meV_per_atom": 5, "magnetic_order": "none"}, "notes_on_the_results": {"notes": ["Part of Te 5p lies far down, among the s bands, which pull its lower mark down to −7.3 eV, so that isn't given as a value.", "The remaining notes are on the crystal's structure and ground state.", "The ground state's band edges weren't searched for again with spin–orbit coupling, so its gap with that may be too wide."]}, "run_times": {"this_property": ["Our DFT code, r²SCAN+rVV10 single point with density of states (28 atoms, 4×4×4 k-mesh, 8×8×8 k-mesh for the density of states): 5.6 min on 16 vCPUs (Intel Xeon)."]}}